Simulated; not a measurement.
{"formula": "BiAlO4", "space_group": "Cmmm", "property": "surface energy and band edges", "of": {"face": "(0 1 0)", "termination": "O, with BiAlO2 at 1.39 Å beneath it as cut"}, "method": {"name": "r²SCAN on a slab, with HSE06 for the band edges that are marked so", "program": "dft", "known_error": "In our tests on ten faces, ionisation energies were on average 0.4 eV off in HSE06 and 0.8 in r²SCAN, and up to 1.1 and 1.7 too low (MgO), and seven faces' affinities 0.3 and 0.4 eV off on average, and up to 0.9 and 1.2; the surface energy is untested."}, "notes": ["The cut breaks 9.8 Al–O (1.89 Å) bonds per nm², for the two new faces together.", "The slab is bare and stoichiometric. A learned potential (PET-OMat) chose its cut and starting positions, from which r²SCAN relaxed it, with its middle held. A reconstruction may have been missed."], "caution": "The crystal's structure or ground state is in some doubt; see the notes after the results.", "structure": {"cell": {"a": 6.465, "b": 6.555, "c": 3.16}, "sites": [["Bi", "2a", 0, 0, 0], ["Al", "2c", 0.5, 0, 0.5], ["O", "4g", 0.3194, 0, 0], ["O", "4j", 0, 0.2118, 0.5]], "relaxed_in": "r²SCAN", "starting_structure": "a calculated one from the Alexandria database", "slab": {"atoms": 42, "thickness_A": 22.9, "surface_cell": {"a": 3.16, "b": 6.46, "gamma": 90.0}}}, "values": {"surface_energy_J_per_m2": 0.86, "ionisation_energy_eV": 8.07, "electron_affinity_eV": 7.63, "ionisation_energy_hse06_eV": 8.97, "electron_affinity_hse06_eV": 7.51, "gap_at_face_eV": 0.44, "tensile_surface_stress_averaged_over_directions_N_per_m": 2.4, "outer_atoms_move_out_from_slab_middle_A": {"O": 0.06}}, "ground_state": {"method": "r²SCAN", "program": "dft", "energy_above_hull_meV_per_atom": 104, "magnetic_order": "none"}, "notes_on_the_results": {"notes": ["The values leave out spin–orbit coupling, which takes the crystal's gap from 0.44 to 0.49 eV, and can move both band edges.", "The remaining notes are on the crystal's structure and ground state.", "In r²SCAN, a gap as narrow as this crystal's is often half the real one, or less."]}, "run_times": {"this_property": ["The learned potential PET-OMat, first guess at the structure, which DFT may not use (6 atoms): 11 s on 4 vCPUs (AMD EPYC).", "The learned potential PET-OMat, screening and relaxations of candidate slabs, 3 runs (at most 128 atoms): from 49 s (1 face) to 5.6 min (13 faces) on 16 vCPUs (AMD EPYC), summing to 8.0 min.", "r²SCAN relaxation in a fixed cell, 8 runs (cell with vacuum): from 24 s (48 atoms, 15 k-points, 8 steps) to 2.7 min (84 atoms, 32 k-points, 7 steps) on 16 vCPUs, summing to 9.9 min.", "r²SCAN single point, 9 runs: from 18 s (12 atoms, 1,512 k-points) to 3.4 min (72 atoms, 72 k-points, cell with vacuum) on 16 vCPUs (Intel Xeon), summing to 13 min.", "r²SCAN single point, 3 runs: from 12 s (6 atoms, 495 k-points) to 45 s (30 atoms, 45 k-points, cell with vacuum) on 4 vCPUs (Intel Xeon), summing to 87 s.", "HSE06 single point with band energies (6 atoms, 216 k-points, bands at 2 k-points): 10 s on 16 vCPUs (AMD EPYC).", "r²SCAN single point with band energies, 2 runs (6 atoms, bands at 1 k-point): 6 s (216 k-points) and 8 s (441 k-points) on 4 vCPUs (Intel Xeon).", "r²SCAN single point with band energies, 2 runs (cell with vacuum): 22 s (42 atoms, 45 k-points, bands at 28 k-points) and 3.0 min (72 atoms, 72 k-points, bands at 22 k-points) on 16 vCPUs.", "HSE06 single point, 3 runs (cell with vacuum): from 84 s (30 atoms, 18 k-points) to 6.4 min (60 atoms, 15 k-points) on 16 vCPUs (Intel Xeon), summing to 13 min.", "Together these used 13 vCPU-hours.", "These runs were for 3 cuts of its faces together."]}}